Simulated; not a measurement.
{"formula": "Na3Y2MnS6", "space_group": "C2/m", "property": "Bader charges", "method": {"name": "r²SCAN, with Bader's analysis of the density", "program": "our DFT code", "known_error": "In our tests on over 100 crystals, our DFT code's and VASP's mean charges of an element differed by 0.01 e in the median, and by about 0.3 e at most, in perchlorates, where our DFT code's match a calculation with all the electrons."}, "notes": ["Sites are numbered by element in the order of the structure's list, and are given only where an element's atoms differ by 0.05 e or more.", "A Bader charge is not an oxidation state: in a salt it's usually smaller, and in an alloy it also counts how the atoms share the space.", "Our own script averages the atoms' charges, and gives any maximum of the density on a bond between two like atoms of a non-metal or metalloid to those atoms.", "The remaining notes are on the crystal's structure and ground state.", "r²SCAN can choose the wrong magnetic order, or give one to a crystal that really has none."], "caution": "The crystal's structure or ground state is in some doubt; see the notes after the results.", "values": {"mean_charges_e": {"Na": 0.86, "Y": 2.03, "Mn": 1.38, "S": -1.34}, "charges_of_unlike_sites_e": {"S1": -1.27, "S2": -1.37}, "mean_basin_volumes_Å3": {"Na": 9.3, "Y": 14.2, "Mn": 10.8, "S": 31.6}}, "structure": {"cell": {"a": 6.648, "b": 11.666, "c": 6.96, "beta": 108.19}, "sites": [["Na", "2a", 0, 0, 0], ["Na", "4g", 0, 0.3319, 0], ["Y", "4h", 0, 0.1692, 0.5], ["Mn", "2d", 0, 0.5, 0.5], ["S", "4i", 0.2707, 0, 0.7092], ["S", "8j", 0.2368, 0.3412, 0.7276]], "relaxed_in": "r²SCAN", "starting_structure": "a calculated one from the Alexandria database"}, "ground_state": {"method": "r²SCAN", "program": "our DFT code", "energy_above_hull_meV_per_atom": 53, "magnetic_order": "ferromagnetic", "kind_of_order_is_decided_in_this_method": false}, "notes_on_the_results": {"notes": ["The remaining notes are on the crystal's structure and ground state.", "The magnetic order is undecided, since the lowest states are too close to rank with confidence.", "The gap depends on the order: in r²SCAN and on the same k-points, another state, with opposed spins and no net moment, has a gap of 0.26 eV.", "Calculated moments can open a gap as narrow as this crystal's in one that is really a metal, as r²SCAN's do in TaSe₂, though a real gap may also be wider."]}, "run_times": {"this_property": ["Our DFT code, r²SCAN single point with Bader charges (12 atoms, 8×8×8 k-mesh, spin-polarised): 78 s on 16 vCPUs (Intel Xeon)."]}}